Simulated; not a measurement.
{"formula": "Sr4InGa", "space_group": "P-1", "property": "electric field gradients and quadrupole couplings", "method": {"name": "r²SCAN", "program": "dft", "known_error": "These runs use the DFT code's usual PAW data, as the ground state did."}, "notes": ["The gradients are for atoms at rest. Vzz is the tensor's principal value of largest size. A coupling is the size of eQVzz/h, for the isotope's tabulated quadrupole moment Q (Stone, IAEA, INDC(NDS)-0833, 2021). A site's number counts its element's sites in the structure's order.", "Spin–orbit coupling is left out, which can move the gradients at and beside In. In our tests it moved some heavy elements' by next to nothing, and Bi's in Bi₂Se₃ by over half.", "The gradients are those of the magnetic state, whose order, uneven filling of the orbitals or slight distortion can give a site a gradient or an asymmetry that the structure's symmetry forbids. Where it makes a site's atoms differ, the largest is given. An NQR line leaves out the hyperfine field of that order, which would split it."], "caution": "Some of these results are doubtful; see the notes after them.", "structure": {"cell": {"a": 6.999, "b": 8.758, "c": 9.35, "alpha": 113.95, "beta": 102.38, "gamma": 101.97}, "sites": [["Sr", "2i", 0.0354, 0.3537, 0.2533], ["Sr", "2i", 0.1972, 0.8659, 0.3196], ["Sr", "2i", 0.3869, 0.3946, 0.6725], ["Sr", "2i", 0.4032, 0.1735, 0.9496], ["In", "2i", 0.4024, 0.7773, 0.6438], ["Ga", "2i", 0.1784, 0.49, 0.9954]], "relaxed_in": "r²SCAN", "starting_structure": "a calculated one from the Alexandria database"}, "values": {"sites": {"Sr1": {"Vzz_1e21_V_per_m2": -4.95, "asymmetry": 0.86, "isotope": "87Sr", "quadrupole_coupling_size_MHz": 36.5, "highest_NQR_line_MHz": 5.71}, "Sr2": {"Vzz_1e21_V_per_m2": -5.07, "asymmetry": 0.77, "isotope": "87Sr", "quadrupole_coupling_size_MHz": 37.4, "highest_NQR_line_MHz": 5.92}, "Sr3": {"Vzz_1e21_V_per_m2": -5.35, "asymmetry": 0.91, "isotope": "87Sr", "quadrupole_coupling_size_MHz": 39.5, "highest_NQR_line_MHz": 6.12}, "Sr4": {"Vzz_1e21_V_per_m2": 3.07, "asymmetry": 0.77, "isotope": "87Sr", "quadrupole_coupling_size_MHz": 22.7, "highest_NQR_line_MHz": 3.59}, "In": {"Vzz_1e21_V_per_m2": 11.7, "asymmetry": 0.68, "isotope": "115In", "quadrupole_coupling_size_MHz": 219, "highest_NQR_line_MHz": 35.1}, "Ga": {"Vzz_1e21_V_per_m2": 5.29, "asymmetry": 0.94, "Vzz_axis": "at 87° to its shortest bond (to Ga)", "isotope": "69Ga", "quadrupole_coupling_size_MHz": 21.9, "highest_NQR_line_MHz": 12.5}}}, "ground_state": {"method": "r²SCAN", "program": "dft", "energy_above_hull_meV_per_atom": 47, "magnetic_order": "ferrimagnetic"}, "notes_on_the_results": {"notes": ["At Sr1, Sr2, Sr3, Sr4 and In, a coarser mesh of k-points may change the gradient by up to a quarter, or by 0.04 × 10²¹ V/m² where it is small.", "Where the asymmetry is near 1, Vzz's sign and axis say little.", "The remaining notes are on the crystal's structure and ground state.", "The crystal's relaxation began in space group C2/c with 12 atoms in the primitive cell, and didn't keep that symmetry.", "DFT often gives a metal weak moments that the real one lacks, so this one's may not be real."]}, "run_times": {"this_property": ["r²SCAN single point with electric field gradients (24 atoms, 252 k-points, spin-polarised): 2.4 min on 60 vCPUs (Intel Xeon).", "r²SCAN single point with electric field gradients on a coarser k-mesh as a check (24 atoms, 120 k-points, spin-polarised): 9.0 min on 16 vCPUs (Intel Xeon).", "Together these used 4.8 vCPU-hours."]}}